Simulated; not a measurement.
{"formula": "CaMn2(P2O7)2", "space_group": "P1", "property": "electric field gradients and quadrupole couplings", "method": {"name": "r²SCAN+U (U = 1.7 eV on Mn)", "program": "dft", "known_error": "In our tests on 74 crystals, none a known magnet or with a U, 83 quadrupole couplings lay typically 10% from the measured ones, but small ones can be far off, and in four salts with nearly degenerate d orbitals Fe's Mössbauer splittings were mostly 1.6 to 3 times too large."}, "notes": ["The gradients are for atoms at rest. Vzz is the tensor's principal value of largest size. A coupling is the size of eQVzz/h, for the isotope's tabulated quadrupole moment Q (Stone, IAEA, INDC(NDS)-0833, 2021). A site's number counts its element's sites in the structure's order.", "The gradients are those of the magnetic state, whose order, uneven filling of the orbitals or slight distortion can give a site a gradient or an asymmetry that the structure's symmetry forbids. Where it makes a site's atoms differ, the largest is given. An NQR line leaves out the hyperfine field of that order, which would split it.", "The remaining notes are on the crystal's structure and ground state.", "In our tests on oxides, the gap in r²SCAN with a U missed measured ones by 0.5 eV on average, and was about as often too wide as too narrow.", "r²SCAN+U can choose the wrong magnetic order, or give one to a crystal that really has none."], "caution": "Some of these results are doubtful; see the notes after them.", "values": {"sites": {"Ca": {"Vzz_1e21_V_per_m2": -3.45, "asymmetry": 0.88, "isotope": "43Ca", "quadrupole_coupling_size_MHz": 3.4, "highest_NQR_line_MHz": 0.67}, "Mn1": {"Vzz_1e21_V_per_m2": -3.41, "asymmetry": 0.65, "Vzz_axis": "towards a neighbouring O", "isotope": "55Mn", "quadrupole_coupling_size_MHz": 27.2, "highest_NQR_line_MHz": 7.62}, "Mn2": {"Vzz_1e21_V_per_m2": -1.57, "asymmetry": 0.95, "Vzz_axis": "towards a neighbouring O", "isotope": "55Mn", "quadrupole_coupling_size_MHz": 12.5, "highest_NQR_line_MHz": 3.34}, "P1": {"Vzz_1e21_V_per_m2": 5.36, "asymmetry": 0.74}, "P2": {"Vzz_1e21_V_per_m2": -5.08, "asymmetry": 0.92}, "P3": {"Vzz_1e21_V_per_m2": 6.34, "asymmetry": 0.47}, "P4": {"Vzz_1e21_V_per_m2": 4.1, "asymmetry": 0.2}, "O1": {"Vzz_1e21_V_per_m2": 8.95, "asymmetry": 0.13, "isotope": "17O", "quadrupole_coupling_size_MHz": 5.54, "highest_NQR_line_MHz": 1.66}, "O2": {"Vzz_1e21_V_per_m2": 8.02, "asymmetry": 0.25, "isotope": "17O", "quadrupole_coupling_size_MHz": 4.96, "highest_NQR_line_MHz": 1.47}, "O3": {"Vzz_1e21_V_per_m2": 9.48, "asymmetry": 0.51, "isotope": "17O", "quadrupole_coupling_size_MHz": 5.87, "highest_NQR_line_MHz": 1.68}, "O4": {"Vzz_1e21_V_per_m2": 14.1, "asymmetry": 0.23, "isotope": "17O", "quadrupole_coupling_size_MHz": 8.76, "highest_NQR_line_MHz": 2.6}, "O5": {"Vzz_1e21_V_per_m2": 10.5, "asymmetry": 0.49, "isotope": "17O", "quadrupole_coupling_size_MHz": 6.48, "highest_NQR_line_MHz": 1.86}, "O6": {"Vzz_1e21_V_per_m2": 8.69, "asymmetry": 0.64, "isotope": "17O", "quadrupole_coupling_size_MHz": 5.38, "highest_NQR_line_MHz": 1.51}, "O7": {"Vzz_1e21_V_per_m2": 9.97, "asymmetry": 0.71, "isotope": "17O", "quadrupole_coupling_size_MHz": 6.17, "highest_NQR_line_MHz": 1.71}, "O8": {"Vzz_1e21_V_per_m2": 14.3, "asymmetry": 0.24, "isotope": "17O", "quadrupole_coupling_size_MHz": 8.83, "highest_NQR_line_MHz": 2.62}, "O9": {"Vzz_1e21_V_per_m2": 10.9, "asymmetry": 0.39, "isotope": "17O", "quadrupole_coupling_size_MHz": 6.74, "highest_NQR_line_MHz": 1.97}, "O10": {"Vzz_1e21_V_per_m2": 10.7, "asymmetry": 0.17, "isotope": "17O", "quadrupole_coupling_size_MHz": 6.64, "highest_NQR_line_MHz": 1.98}, "O11": {"Vzz_1e21_V_per_m2": 8.05, "asymmetry": 0.1, "isotope": "17O", "quadrupole_coupling_size_MHz": 4.98, "highest_NQR_line_MHz": 1.49}, "O12": {"Vzz_1e21_V_per_m2": 8.34, "asymmetry": 0.6, "isotope": "17O", "quadrupole_coupling_size_MHz": 5.16, "highest_NQR_line_MHz": 1.46}, "O13": {"Vzz_1e21_V_per_m2": 9.71, "asymmetry": 0.75, "isotope": "17O", "quadrupole_coupling_size_MHz": 6.01, "highest_NQR_line_MHz": 1.66}, "O14": {"Vzz_1e21_V_per_m2": 10.4, "asymmetry": 0.3, "isotope": "17O", "quadrupole_coupling_size_MHz": 6.41, "highest_NQR_line_MHz": 1.89}}}, "structure": {"cell": {"a": 6.196, "b": 6.195, "c": 7.379, "alpha": 88.66, "beta": 65.09, "gamma": 82.62}, "sites": [["Ca", "1a", -0.0045, 0.0103, 0.0058], ["Mn", "1a", 0.2689, 0.4825, 0.1662], ["Mn", "1a", 0.591, 0.1831, 0.6934], ["P", "1a", 0.1314, 0.2227, 0.5827], ["P", "1a", 0.3763, 0.9732, 0.1918], ["P", "1a", 0.4753, 0.6935, 0.6807], ["P", "1a", 0.719, 0.4515, 0.2829], ["O", "1a", 0.1263, 0.4253, 0.4704], ["O", "1a", 0.2119, 0.7594, 0.7669], ["O", "1a", 0.2372, 0.7971, 0.1652], ["O", "1a", 0.265, 0.0243, 0.425], ["O", "1a", 0.2658, 0.2171, 0.717], ["O", "1a", 0.2989, 0.1729, 0.0912], ["O", "1a", 0.5457, 0.4856, 0.773], ["O", "1a", 0.568, 0.6361, 0.4466], ["O", "1a", 0.5873, 0.4378, 0.1497], ["O", "1a", 0.6197, 0.8733, 0.6885], ["O", "1a", 0.6377, 0.9122, 0.116], ["O", "1a", 0.7423, 0.2365, 0.3805], ["O", "1a", 0.8871, 0.1578, 0.7249], ["O", "1a", 0.9655, 0.5189, 0.1511]], "relaxed_in": "r²SCAN+U (U = 1.7 eV on Mn)", "starting_structure": "a calculated one from the Materials Project"}, "ground_state": {"method": "r²SCAN+U", "program": "dft", "energy_above_hull_meV_per_atom": 27, "magnetic_order": "ferrimagnetic"}, "notes_on_the_results": {"notes": ["By Löwdin's projections, Mn1's d orbitals hold 4.93 electrons, and dxy + dx²−y² − (dxz + dyz)/2 − dz² is −0.42, with z along the axis of Vzz; Mn2's d orbitals hold 4.94 electrons, and dxy + dx²−y² − (dxz + dyz)/2 − dz² is −0.40, with z along the axis of Vzz. These counts move charge from anions to cations, so they compare only between sites with like neighbours, and to about 0.03 electron. A positive imbalance makes Vzz more positive, but uneven p orbitals, which aren't counted, often outweigh it.", "Where the asymmetry is near 1, Vzz's sign and axis say little.", "The remaining notes are on the crystal's structure and ground state.", "Its opposed Mn moments are equal, as in an antiferromagnet, and it counts as ferrimagnetic only because no symmetry relates their sites.", "The electrons with a U may settle in several states, and this is the lowest that a search found in this cell."]}, "run_times": {"this_property": ["r²SCAN+U single point with electric field gradients (21 atoms, 168 k-points, spin-polarised): 69 s on 16 vCPUs (AMD EPYC).", "r²SCAN+U single point (21 atoms, 168 k-points, spin-polarised): 89 s on 16 vCPUs (AMD EPYC).", "Together these used 42 vCPU-minutes."]}}